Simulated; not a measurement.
{"formula": "LiEu2(CN2)Br3", "space_group": "Fd-3m", "property": "band gap", "method": {"name": "HSE06, without phonons or spin–orbit coupling", "program": "our DFT code", "known_error": "In our tests on three rock-salt chalcogenides of divalent europium, HSE06's gap was 1 to 1.5 eV narrower than the measured one, and we have no test on its other compounds."}, "notes": ["The least direct gap is taken within one spin.", "With divalent europium this gap depends on the code: VASP's is usually about 0.3 eV narrower than our DFT code's.", "HSE06 with spin–orbit coupling isn't set up here for magnets.", "The remaining notes are on the crystal's structure and ground state.", "r²SCAN can make the volume of a compound of divalent Eu 5% too small.", "r²SCAN puts europium's filled 4f states too high, so the real gap may be much wider than r²SCAN's.", "r²SCAN can choose the wrong magnetic order, or give one to a crystal that really has none."], "values": {"band_gap_eV": 3.1, "gap_type": "indirect, but nearly direct", "valence_top_at": "X", "conduction_bottom_at": "Γ", "least_direct_gap_eV": 3.13, "least_direct_gap_at": "Γ", "band_gap_with_spin_orbit_eV": null}, "structure": {"origin_choice": 2, "cell": {"a": 14.504}, "sites": [["Li", "16c", 0, 0, 0], ["Eu", "32e", 0.2781, 0.2781, 0.2781], ["C", "16d", 0.5, 0.5, 0.5], ["N", "32e", 0.4512, 0.4512, 0.4512], ["Br", "48f", 0.3224, 0.125, 0.125]], "relaxed_in": "r²SCAN", "starting_structure": "a calculated one from the Materials Project"}, "ground_state": {"method": "r²SCAN", "program": "our DFT code", "energy_above_hull_meV_per_atom": 0, "band_gap_eV": 1.26, "magnetic_order": "ferromagnetic"}, "notes_on_the_results": {"notes": ["Both edges belong to the majority spin."]}, "run_times": {"this_property": ["Our DFT code, HSE06 single point with band energies (36 atoms, 2×2×2 k-mesh, bands at 1 k-point, spin-polarised): 3.7 min on 16 vCPUs (Intel Xeon)."]}}